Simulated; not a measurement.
{"formula": "Y2S3", "space_group": "Pnma", "property": "point defect", "of": {"defect": "S vacancy", "site": ["S", "4c", 0.273, 0.25, 0.1949]}, "method": {"name": "HSE06 supercell at one k-point, with the atoms held where r²SCAN left them after a search in PBEsol, and corrected for its size", "program": "VASP 6.6.1, with our DFT code for the band gap and the permittivities, and pydefect 0.10.1 for the correction", "known_error": "Seven anion vacancies' levels were 0.5 eV from measured ones on average."}, "notes": ["A shallow level's depth isn't the hybrid's own, since the model takes its mass and permittivity from the study in r²SCAN.", "The remaining notes are on the crystal's structure and ground state.", "A real form can lie above another if it is made at high pressure or temperature. DFT can also misrank two forms, as r²SCAN puts rutile above anatase, and hcp Co above bcc."], "caution": "Some of these results are doubtful; see the notes after them.", "values": {"host_band_gap_eV": 1.45, "stable_charges": [2, 1, 0], "further_charges_may_be_stable": true, "transition_levels": [{"charges": "+2/+1", "above_valence_band_eV": 1.37, "below_conduction_band_eV": 0.09, "kind": "shallow donor"}, {"charges": "+1/0", "above_valence_band_eV": 1.43, "below_conduction_band_eV": 0.02, "kind": "shallow donor"}]}, "structure": {"cell": {"a": 10.638, "b": 3.872, "c": 10.512}, "sites": [["Y", "4c", 0.0099, 0.25, 0.1869], ["Y", "4c", 0.1916, 0.25, 0.5046], ["S", "4c", 0.1188, 0.25, 0.9445], ["S", "4c", 0.273, 0.25, 0.1949], ["S", "4c", 0.4535, 0.25, 0.8729]], "relaxed_in": "r²SCAN", "starting_structure": "a calculated one from the Materials Project"}, "ground_state": {"method": "r²SCAN", "program": "our DFT code", "energy_above_hull_meV_per_atom": 17, "magnetic_order": "none"}, "notes_on_the_results": {"notes": ["Charges from +2 to 0 were calculated, in a supercell of 60 atoms whose images lie 10.5 Å apart. There, at one mean-value k-point, away from Γ, VASP relaxed seven defect structures with PBEsol, and then, with r²SCAN, the best at each charge that the defect held. A relaxation stops, often at its first step in the second functional, once it is predicted to gain under 4 meV more in the first or 8 meV in the second, and that gain is counted. One that runs out of steps may have up to 50 meV left. The size correction (after Kumagai and Oba) uses a static permittivity of 16.5 to 18.2 by axis. Of three sites it is on the one that is lowest at a charge of +2, by 0.40 and 1.39 eV in PBEsol. Its other charges were started only there, and on another site its levels may differ.", "VASP then ran HSE06 on two of the defect's structures and on the perfect cell, with the atoms held. Those are the states that were stable in r²SCAN or might become so, and the hybrid hasn't tested any other charge. The valence-band top is the perfect cell's highest level, moved by r²SCAN's step from its k-point to the true top, and the gap of 1.5 eV is HSE06's by our DFT code.", "As the Fermi level rises through the gap, the defect's charge goes from +2 to +1, then 0. (+2/+1) is shallow: no deeper state of its electron was found, and a hydrogen-like model with a calculated band mass of 0.47 free-electron masses binds it by roughly 0.087 eV. (+1/0) is shallow: no deeper state of its electron was found, and a hydrogen-like model with a calculated band mass of 0.47 free-electron masses binds it by roughly 0.022 eV. No negative state was found to be stable in the gap.", "Counting from the valence-band top, the study from r²SCAN's energies, in the same gap, has (+2/+1) shallow, about 0.087 eV from the conduction-band bottom by a hydrogen-like model; (+1/0) shallow, about 0.022 eV from the conduction-band bottom by a hydrogen-like model.", "At a charge of +2, its 5 nearest Y (at first 2.80 to 3.37 Å away) move about 0.25 Å outwards, and its nearest S (at first 3.10 Å away) moves about 0.5 Å inwards.", "In HSE06 some of the charge is in a band at a charge of +1, so that state is left out.", "No run was made at a negative charge, since the search stops where PBEsol shows no level of the defect's own for more electrons, so such a state isn't ruled out.", "These further numbers aren't settled. A state at a charge of +1 isn't counted, since some of the charge is in a band. If it is counted, then by HSE06's own states, at +2 and +1, (+2/+1) lies 0.13 eV inside the conduction band. The energy of so spread an electron depends on the cell. At its one k-point, the perfect crystal's lowest empty level lies 0.46 eV above the conduction-band bottom, and the electron gains up to 0.10 eV by exchange with itself.", "The remaining notes are on the crystal's structure and ground state.", "The crystal lies 17 meV per atom above another structure of this formula, one built by analogy with a form of Tm₂S₃, in space group Ia-3.", "Another structure of this formula, a measured one (COD 4030479) in space group P2_1/m, lies 7 meV per atom below the crystal.", "At its size, the gap in r²SCAN is typically 20 to 40% too narrow, by our tests, and can be under half the real one."]}, "run_times": {"this_property": ["Our DFT code, r²SCAN single point (20 atoms, 24 k-points): 11 s on 4 vCPUs (Intel Xeon).", "Our DFT code, HSE06 single point (20 atoms, 32 k-points): 57 s on 32 vCPUs (Intel Xeon).", "Our DFT code, r²SCAN single point with band energies (20 atoms, 48 k-points, bands at 4 k-points): 18 s on 4 vCPUs (Intel Xeon).", "Our DFT code, r²SCAN DFPT Γ-point phonons, permittivity and Born charges with their ground state (20 atoms, 72 k-points, further k-points of its own for the field's response): 2.7 min on 16 vCPUs (AMD EPYC).", "pydefect, finite-size charge corrections, 8 runs: 1 to 2 s each on 4 vCPUs (AMD EPYC), summing to 13 s.", "Its runs, timed or not, include those on the perfect crystal, and the semilocal search for the defect's structures."]}}